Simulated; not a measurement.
{"subject": "Diffusion of one Ru adatom on V(110)", "series": ["Adatoms on V(110), in which the adatom changes", "Ru adatoms on metals' bcc (110) faces, in which the substrate's metal changes"], "substrate": "The cell has V₆₄ and one adatom, in 10.25 × 10.25 Å at 109°, and is 21.7 Å high. It was cut from the bcc crystal (a = 2.959 Å in PBEsol), with close-packed rows along x, and its lowest 32 atoms are held. The clean slab was relaxed in each semilocal method, also from one random shake, which found nothing lower by over 0.02 eV. No other reconstruction was tried, whatever the real face does.", "method": {"PBEsol": "Plane-wave PAW in the DFT code, with a cutoff of 420 eV (the middle of a smooth one), 3 × 3 k-points centred on Γ, Gaussian smearing of 0.15 eV extrapolated to zero, and a dipole correction. Sites and saddles were run without spin, unless a test of each found a lower magnetic state. Each site and saddle is converged to 0.03 eV/Å on DFT's own forces, and each saddle's DFT curvature along its path is negative or nearly zero, unless a doubt says otherwise. Forces had an SCF tolerance of 1e-6 eV an atom, which is looser than the default. Each energy had the default, and the program's search for lower electronic states. In a magnetic slab that search keeps the order of the slab's moments.", "r²SCAN+rVV10": "Converged in the same way at its own lattice constant (+0.6%), with a cutoff of 450 eV. Its points began at PBEsol's, and it had no search of its own for other sites or paths.", "RPBE": "Converged in the same way at its own lattice constant (+2.1%), with a cutoff of 420 eV. Its points began at PBEsol's, and it had no search of its own for other sites or paths.", "search": "The learned potential PET-OMat-S v1.0.0 and then PET-OMAD-S v1.0.0, corrected to this case's 9 PBEsol points, proposed the structures. From 6 unlike places it found 1 site and traced 2 paths between sites, and 1 exchange with one surface atom, of which DFT followed the lowest if it came within about 0.6 eV of the hops. Every energy here is DFT's, but which sites a saddle joins, and the stability of each point in other directions, rest on that corrected potential. An exchange that DFT didn't follow can still end far below the adatom's lowest site.", "left_out": "The energies have no zero-point or thermal part, and no spin–orbit coupling. The cell is neutral, and the surface has no defects but those named."}, "known_errors": ["Against 87 measured barriers on flat faces, mostly of metals, r²SCAN+rVV10's median error is 26% (0.08 eV), more often too high than too low, which misses our mark of 20%. Between cases that share an adatom or a substrate and differ by over 0.1 eV, it has the right order in 169 of 186 pairs, with a mean error of 47% of the mean difference. The measurements have errors too, and those of different laboratories sometimes differ severalfold. On the 67 that all three have, the median errors are 25% in r²SCAN+rVV10, 26% in PBEsol and 19% in RPBE.", "Against 26 measured adsorption energies of metal atoms, nearly all on metals, r²SCAN+rVV10's median error is 26% (0.53 eV; always guessing the measured median gives 15%), and it binds too strongly in 21. That misses our mark of 10%.", "A harder search from other starts, begun on another potential, was made for 24 random cases of this sort. It changed none of 31 barriers by over 0.03 eV, and 2 more had a value in only one of the searches. Rearranged structures are only met by chance, and it met one over 0.1 eV below the usual search's lowest in 1 of those cases. In one its lowest site was 1.6 eV (20%) higher.", "In 15 random cases on flat metals, two more layers with a finer k-mesh and more vacuum changed barriers by a mean of 0.01 eV (2% of their mean size) and at most 0.03 eV, and adsorption energies by a mean of 0.04 eV (1% or less of their mean size) and at most 0.14 eV. In 1 case the larger cell gave no barrier. In one more the two cells' lowest sites were unlike structures, 2.8 eV apart.", "In 11 random cases on flat metals, a wider cell changed barriers by a mean of 0.01 eV (3% of their mean size) and at most 0.07 eV, and adsorption energies by a mean of 0.04 eV (1% of their mean size) and at most 0.11 eV. In one more the two cells' lowest sites were unlike structures, 1.1 eV apart."], "meanings": "An adsorption energy is from the clean slab and the free atom, and is negative where the atom binds. A barrier for hopping is the highest saddle on the lowest route that was found from the adatom's lowest site to a copy of it, less that site's energy. A structure counts as rearranged, and not as a site, if an atom of the slab has left its place, or if the adatom lies over 2 Å below where it would touch the slab from above (by covalent radii).", "doubts": ["Some of these results are doubtful; see the notes after them."], "energies_eV": {"barrier for hopping, in the easiest direction": {"PBEsol": 0.363, "r²SCAN+rVV10": 0.346, "RPBE": 0.362}, "adsorption energy": {"PBEsol": -7.673, "r²SCAN+rVV10": -6.509, "RPBE": -6.295}}, "agreement_between_methods": ["The barrier for hopping spans 0.017 eV among these 3 methods, or 5% of their mean size.", "The adsorption energy spans 1.378 eV among these 3 methods, or 20% of their mean size.", "They agree on the sign of each energy that more than one of them gives."], "rates_per_second": {"about": "At 25, 100, 250 and 400 °C, for crossing one copy of that saddle from the site that its barrier counts from, by transition-state theory with no tunnelling or recrossing. Every method takes PBEsol's prefactors, which treat the adatom alone, on a held slab, as a quantum harmonic oscillator. The prefactors haven't been checked against measurements, and an error of 0.1 eV in a barrier changes a rate 49-fold at 25 °C and 5.6-fold at 400 °C.", "hopping, in the easiest direction": {"prefactor": "1.7e12, 1.7e12, 1.7e12, 1.7e12 (from vibrations of 1.6, 3.8 and 7.0 THz at the site, and 3.6 and 7.0 THz across the saddle)", "PBEsol": "1.2e6, 2.1e7, 5.3e8, 3.2e9", "r²SCAN+rVV10": "2.4e6, 3.5e7, 7.7e8, 4.3e9", "RPBE": "1.3e6, 2.1e7, 5.4e8, 3.2e9", "fastest_over_slowest": "1.9, 1.7, 1.5, 1.3"}}, "routes_in_PBEsol": {"barrier for hopping, in the easiest direction": "Routes of this height span the whole plane. On the corrected potential one of them has 1 move, of 2.6 Å, and advances by (0.8, -2.4) Å."}, "sites_and_saddles_in_PBEsol": {"lowest site": {"place": "a long bridge (the lattice's own site)", "nearest_neighbours_A": "2 V at 2.23, 2 V at 2.61", "height_over_the_clean_slab's_outermost_atom_A": 1.63, "most_displaced_atom_of_the_slab": "V, by 0.10 Å", "adatom's_Bader_charge_e": -0.84, "adatom's_Hirshfeld_moment_muB": 0.0, "change_in_the_work_function_eV": -0.25, "atoms_around_the_adatom_A": "Ru 0.00 0.00 0.00; V 0.86 1.21 -1.67; V -0.86 -1.21 -1.66; V 1.73 -1.22 -1.53; V -1.73 1.22 -1.53; V 0.00 0.00 -3.68; V 0.05 -3.62 -1.60; V 3.44 1.16 -1.60; V -3.44 -1.16 -1.60; V -0.06 3.62 -1.61"}, "saddle of the hop": {"energy_over_the_lowest_site_eV": 0.363, "place": "a short bridge", "nearest_neighbours_A": "2 V at 2.20", "height_over_the_clean_slab's_outermost_atom_A": 1.66, "most_displaced_atom_of_the_slab": "V, by 0.18 Å", "adatom's_Bader_charge_e": -0.8, "adatom's_Hirshfeld_moment_muB": 0.0, "change_in_the_work_function_eV": -0.24, "adatom's_rough_share_of_the_motion_along_the_path": 0.9, "atoms_around_the_adatom_A": "Ru 0.00 0.00 0.00; V 1.39 -0.05 -1.70; V -1.39 0.05 -1.70; V -0.38 -2.28 -1.55; V 0.38 2.29 -1.55; V 2.19 -2.45 -1.62; V -2.19 2.46 -1.62; V 0.41 -1.23 -3.66; V -0.41 1.23 -3.66; V -2.94 -2.40 -1.63; V 2.94 2.40 -1.63"}}, "clean_surface": {"work_function_eV": {"PBEsol": 4.88, "r²SCAN+rVV10": 4.93, "RPBE": 4.61}, "top_layer's_d_band_centre_from_the_Fermi_level_eV": {"PBEsol": {"V": 0.76}}, "largest_Hirshfeld_moment_of_an_atom_muB": {"PBEsol": 0.0, "r²SCAN+rVV10": 1.69, "RPBE": 0.61}}, "free_atom": {"moment_muB": {"PBEsol": 4.0, "r²SCAN+rVV10": 4.0, "RPBE": 4.0}}, "notes_on_the_results": {"doubts": ["The clean slab is magnetic in r²SCAN+rVV10 (up to 1.69 μB on an atom) and RPBE (up to 0.61 μB on an atom), but not in PBEsol. That magnetism may be an error of the functional, which its values then carry."]}, "run_times": ["r²SCAN+rVV10 relaxation of a bulk metal in the DFT code (1 atoms): 10 s on 8 vCPUs (AMD EPYC).", "r²SCAN+rVV10 relaxation of a clean slab (64 atoms): 3,314 s on 16 vCPUs (AMD EPYC).", "PBEsol relaxation of a bulk metal in the DFT code (1 atoms): 11 s on 8 vCPUs (AMD EPYC).", "PBEsol relaxation of a clean slab, 2 runs (64 atoms): 143 to 254 s each on 16 vCPUs (AMD EPYC).", "search for sites and paths on the learned potential PET-OMat-S v1.0.0 (65 atoms): 296 s on 8 vCPUs (AMD EPYC).", "PBEsol single points that steer the search in the DFT code, 2 runs (65 atoms): 102 to 203 s each on 16 vCPUs (AMD EPYC).", "search for sites and paths on the learned potential PET-OMAD-S v1.0.0, corrected to the DFT points so far, 2 runs (65 atoms): 237 to 255 s each on 8 vCPUs (AMD EPYC).", "PBEsol points that settle a minimum, and its search for lower states, in the DFT code (65 atoms): 379 s on 16 vCPUs (AMD EPYC).", "PBEsol points that settle a saddle, and its search for lower states, in the DFT code (65 atoms): 358 s on 16 vCPUs (Intel Xeon).", "PBEsol single point of a clean slab, with the search for lower states, in the DFT code (64 atoms): 211 s on 16 vCPUs (AMD EPYC).", "PBEsol states of a free atom in the DFT code (1 atoms): 14 s on 8 vCPUs (AMD EPYC).", "PBEsol single points for the adatom's vibrations in the DFT code, 2 runs (65 atoms): 119 to 221 s each on 16 vCPUs (AMD EPYC, Intel Xeon).", "r²SCAN+rVV10 single point of a clean slab, with the search for lower states, in the DFT code (64 atoms): 367 s on 16 vCPUs (AMD EPYC).", "r²SCAN+rVV10 states of a free atom in the DFT code (1 atoms): 40 s on 8 vCPUs (AMD EPYC).", "r²SCAN+rVV10 points that settle a minimum, and its search for lower states, in the DFT code (65 atoms): 922 s on 16 vCPUs (AMD EPYC).", "r²SCAN+rVV10 points that settle a saddle, and its search for lower states, in the DFT code (65 atoms): 2,087 s on 16 vCPUs (Intel Xeon).", "RPBE relaxation of a bulk metal in the DFT code (1 atoms): 10 s on 8 vCPUs (AMD EPYC).", "RPBE relaxation of a clean slab, 2 runs (64 atoms): 353 to 383 s each on 16 vCPUs (AMD EPYC).", "RPBE single point of a clean slab, with the search for lower states, in the DFT code (64 atoms): 347 s on 16 vCPUs (AMD EPYC).", "RPBE states of a free atom in the DFT code (1 atoms): 16 s on 8 vCPUs (AMD EPYC).", "RPBE points that settle a minimum, and its search for lower states, in the DFT code (65 atoms): 2,700 s on 16 vCPUs (Intel Xeon).", "RPBE points that settle a saddle, and its search for lower states, in the DFT code (65 atoms): 762 s on 16 vCPUs (Intel Xeon)."]}